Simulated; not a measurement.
{"formula": "FeSb2", "space_group": "Pnnm", "property": "phonon spectrum", "method": {"name": "harmonic phonons by finite displacements in r²SCAN", "program": "The DFT code for the forces and phonopy 4.13 for the interpolation, with our own scripts for the force constants and sums", "known_error": "In our tests on crystals that r²SCAN makes magnetic metals, the highest optical frequency at Γ, without any longitudinal shift, was typically 4% from the measured one and at worst 19% (12 crystals), but it gave a stable ferromagnet (hcp Co) a large imaginary mode in two programs."}, "notes": ["The force constants are from frozen waves at 10 distinct wavevectors, on a superlattice that is at least 13 Å across.", "Its magnetic state has less symmetry than its space group, as has any distortion that comes with it, which can split modes, and where it makes two kinds of one named point, the softer is listed.", "The electrons are smeared by 0.15 eV, which weakens any anomaly that comes from the Fermi surface.", "The sums over the modes are given whether or not the crystal survives to each temperature, and leave out anharmonicity, thermal expansion, the electrons' part and the spins' part.", "The forces are those of its calculated ferrimagnetic order at 0 K.", "The k-points can move a metal's low modes far: in our tests a denser mesh raised one by half in one metal, and made a large imaginary one real in another.", "An instability that the Fermi surface causes between the calculated wavevectors could be missed, as could a weak one to a uniform strain.", "The Debye temperature is that of a Debye spectrum with the same mean frequency, and can lie far from the usual one, which rests on the sound waves.", "The dispersion's lines are in the reciprocal axes of the conventional cell, and run from Γ up to the wave that doubles the primitive cell. A point with * is interpolated, which is least sure for the lowest branches, and can make a real mode imaginary. The moments make some equivalent directions unlike. Each line is only one of those, and its indices don't say which.", "Wavevectors q are in the reciprocal axes of the conventional cell.", "The values leave out spin–orbit coupling.", "The remaining notes are on the crystal's structure and ground state.", "r²SCAN puts the magnetic metals Cr, Fe and Co too low in energy beside many of their compounds, so one that has been made can seem unstable, most of all where that element is among its competing phases.", "r²SCAN can give a metal moments that are too large, or that the real one lacks, and can choose the wrong order."], "caution": "The crystal's structure or ground state is in some doubt; see the notes after the results.", "structure": {"cell": {"a": 5.68, "b": 6.536, "c": 3.415}, "sites": [["Fe", "2a", 0, 0, 0], ["Sb", "4g", 0.1966, 0.3583, 0]], "relaxed_in": "r²SCAN", "starting_structure": "a measured one from the Crystallography Open Database"}, "values": {"has_imaginary_modes": false, "highest_frequency_cm-1": 272, "optical_frequencies_at_gamma_cm-1": [92, 96, 96, 105, 121, 142, 154, 161, 171, 203, 217, 217, 238, 249, 268], "frequencies_at_zone_boundary_cm-1": {"q = (0, 1/2, 0)": [58, 63, 71, 73, 97, 106, 108, 112, 126, 137, 158, 165, 205, 215, 227, 248, 249, 272], "q = (1/2, 0, 1/2)": [69, 71, 97, 101, 131, 135, 137, 138, 147, 149, 154, 160, 216, 223, 230, 240, 251, 260], "q = (1/2, 0, 0)": [73, 78, 79, 81, 96, 103, 114, 116, 121, 124, 161, 166, 203, 215, 226, 248, 249, 265], "q = (1/2, 1/2, 0)": [77, 81, 81, 85, 88, 94, 97, 102, 150, 150, 156, 158, 204, 213, 229, 242, 251, 265], "q = (0, 1/2, 1/2)": [77, 84, 104, 117, 130, 131, 134, 138, 145, 149, 151, 156, 217, 228, 230, 245, 247, 254], "q = (0, 0, 1/2)": [79, 80, 118, 120, 123, 132, 132, 132, 138, 140, 152, 154, 224, 229, 231, 240, 240, 256], "q = (1/2, 1/2, 1/2)": [83, 85, 107, 110, 117, 123, 129, 131, 145, 147, 163, 163, 225, 232, 233, 237, 243, 249]}, "dispersion_cm-1": {"(ζ, 0, 0)": {"ζ = 0": [0, 0, 0, 92, 96, 96, 105, 121, 142, 154, 161, 171, 203, 217, 217, 238, 249, 268], "ζ = 1/8*": [21, 25, 32, 92, 96, 97, 105, 118, 143, 153, 161, 168, 203, 216, 218, 240, 249, 267], "ζ = 1/4*": [42, 48, 62, 91, 96, 98, 104, 111, 139, 152, 159, 164, 203, 216, 222, 244, 249, 266], "ζ = 3/8*": [60, 66, 83, 86, 96, 102, 103, 110, 128, 140, 160, 165, 203, 215, 225, 247, 249, 266], "ζ = 1/2": [73, 78, 79, 81, 96, 103, 114, 116, 121, 124, 161, 166, 203, 215, 226, 248, 249, 265]}, "(0, ζ, 0)": {"ζ = 0": [0, 0, 0, 92, 96, 96, 105, 121, 142, 154, 161, 171, 203, 217, 217, 238, 249, 268], "ζ = 1/8*": [16, 22, 30, 90, 96, 97, 106, 121, 142, 152, 159, 170, 203, 217, 219, 240, 249, 268], "ζ = 1/4*": [31, 42, 57, 83, 93, 97, 106, 122, 139, 148, 154, 168, 204, 216, 222, 243, 249, 270], "ζ = 3/8*": [46, 59, 73, 75, 95, 97, 106, 122, 129, 141, 156, 166, 205, 216, 226, 247, 249, 271], "ζ = 1/2": [58, 63, 71, 73, 97, 106, 108, 112, 126, 137, 158, 165, 205, 215, 227, 248, 249, 272]}, "(0, 0, ζ)": {"ζ = 0": [0, 0, 0, 92, 96, 96, 105, 121, 142, 154, 161, 171, 203, 217, 217, 238, 249, 268], "ζ = 1/8*": [28, 36, 43, 97, 99, 100, 111, 121, 141, 154, 161, 167, 212, 219, 224, 237, 249, 266], "ζ = 1/4*": [52, 67, 81, 103, 107, 110, 121, 125, 141, 152, 157, 162, 224, 226, 235, 237, 248, 261], "ζ = 3/8*": [69, 82, 108, 111, 119, 122, 126, 132, 139, 148, 153, 158, 226, 230, 231, 241, 244, 256], "ζ = 1/2": [79, 80, 118, 120, 123, 132, 132, 132, 138, 140, 152, 154, 224, 229, 231, 240, 240, 256]}}, "density_of_states": {"bin_width_cm-1": 20, "percent_of_modes": [0, 1, 2, 8, 9, 14, 12, 16, 4, 0, 4, 14, 13, 3]}, "mean_frequency_cm-1": 157, "mean_frequency_by_element_cm-1": {"Fe": 217, "Sb": 126}, "debye_temperature_of_the_mean_frequency_K": 300, "widest_gap_cm-1": 32, "branch_groups": [{"branches": 12, "range_cm-1": [0, 171], "kinetic_energy_percent": {"Sb": 93}}, {"branches": 6, "range_cm-1": [203, 272], "kinetic_energy_percent": {"Fe": 85, "Sb": 15}}], "zero_point_energy_meV_per_atom": 29.1, "vibrational_free_energy_meV_per_atom": {"50 K": 29, "100 K": 25, "200 K": 5, "298 K": -27, "600 K": -165, "1000 K": -409}, "vibrational_entropy_J_per_K_mol_atoms": {"50 K": 3.6, "100 K": 12.0, "200 K": 25.7, "298 K": 34.9, "600 K": 51.8, "1000 K": 64.5}, "isochoric_heat_capacity_J_per_K_mol_atoms": {"50 K": 7.8, "100 K": 16.6, "200 K": 22.2, "298 K": 23.6, "600 K": 24.6, "1000 K": 24.8}, "isochoric_specific_heat_at_298_K_J_per_g_K": 0.237, "mean_on_site_force_constant_N_per_m": {"Fe": 164, "Sb": 128}, "rms_displacement_along_one_axis_at_298_K_Å": {"Fe": 0.071, "Sb": 0.077}, "rms_displacement_along_one_axis_at_0_K_Å": {"Fe": 0.04, "Sb": 0.035}, "rms_displacement_by_axis_at_298_K_Å": {"Fe": {"a": 0.07, "b": 0.068, "c": 0.077}, "Sb": {"a": 0.076, "b": 0.075, "c": 0.082}}}, "measured": ["The measured highest infrared-active phonon that isn't an LO mode is 277 cm⁻¹, at 5 K, by infrared reflectance, on a single crystal (Homes et al., arXiv:1808.04786, 2018).", "A measured frequency includes anharmonicity, which a harmonic one leaves out, and a mode that the measurement doesn't see can lie higher.", "Measured: Debye temperature 380 K (from temperature dependence of isomer shift, Debye approximation, Mössbauer isomer shift).", "Measured: Debye temperature 372 K (marcasite, polycrystal, from Mössbauer centre shift, Fe site, 57Fe Mössbauer centre shift).", "Measured: highest zone-centre phonon 269.1 cm⁻¹ (orthorhombic Pnnm, single crystal, 295 K, infrared reflectance)."], "ground_state": {"method": "r²SCAN", "program": "dft", "energy_above_hull_meV_per_atom": 74, "magnetic_order": "ferrimagnetic"}, "notes_on_the_results": {"notes": ["The zone's boundary is listed only where a wave doubles the cell. The softest mode there has 87% of its kinetic energy on Sb and 13% on Fe, and moves the atoms mostly along c. Sb moves furthest.", "The remaining notes are on the crystal's structure and ground state.", "Its cell's c ends 7% longer than in the measured structure from which it began, which is beyond the usual error.", "In its magnetic order, a distortion strains the crystal by up to 0.4% and shifts atoms by up to 0.04 Å, which is averaged out in the structure that is given."]}, "run_times": {"this_property": ["r²SCAN single point, 79 runs (spin-polarised): from 25 s (6 atoms, 720 k-points) to 6.6 min (24 atoms, 180 k-points) on 16 vCPUs, summing to 3.4 h.", "phonopy, phonon spectrum and thermal properties from given force constants (6 atoms): 2 s on 4 vCPUs (AMD EPYC).", "phonopy, phonon density of states from given force constants (6 atoms): 2 s on 4 vCPUs (AMD EPYC).", "phonopy, phonon dispersion from given force constants (6 atoms): 2 s on 4 vCPUs (AMD EPYC).", "Together these used 54 vCPU-hours."]}}